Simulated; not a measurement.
{"formula": "InSbS3", "space_group": "Pnma", "property": "relaxed structure and formation energy", "method": {"name": "r²SCAN+rVV10", "program": "dft", "known_error": "On crystals of molecules or chains in our tests, it missed measured formation enthalpies by 0.07 eV per atom and volumes by 3% on average. Its competing phases and elements may have used one too. Put on one zero, their energies agreed within 0.13 meV per atom in nine of ten, but about one magnetic run in fifty ended in another state."}, "notes": ["A learned potential took the relaxation's first steps, and DFT finished it. No distortion of lower symmetry was looked for, except any that an order of spins or orbitals brings, so the crystal may be unstable against one.", "The values with spin–orbit coupling rest on a further run, with no atom moved. All the others leave it out.", "The hull is built from a list of measured and predicted phases of these elements, in the same method. Most of those were relaxed by a learned potential and then loosely by DFT, which in a few left the potential's cell as it was.", "A label such as S1 counts that element's sites, in the structure's order.", "The formation energy is relative to fcc In, rhombohedral Sb and orthorhombic S₈.", "The gap in r²SCAN+rVV10 is typically 20 to 30% too narrow, by our tests."], "caution": "Some of these results are doubtful; see the notes after them.", "values": {"formation_energy_eV_per_atom": -0.557, "energy_above_hull_meV_per_atom": 0, "cohesive_energy_eV_per_atom": 3.49, "band_gap_eV": 1.66, "gap_is_direct": false, "least_direct_gap_eV": 1.81, "density_g_per_cm3": 4.67, "volume_Å3_per_atom": 23.67, "magnetic_order": "none", "formation_energy_with_spin_orbit_eV_per_atom": -0.551, "band_gap_with_spin_orbit_eV": 1.63, "least_direct_gap_with_spin_orbit_eV": 1.78, "dimensions_of_bonding": 1, "is_polar": false, "nearest_neighbours_Å": {"Sb–S": 2.53, "In–S": 2.56}, "neighbours": {"In": "6 S at 2.56 to 2.72 Å [InS₆ octahedron, angles 83 to 97°]", "Sb": "6 S (3 at 2.53 to 2.56 and 3 at 3.10 to 3.14 Å) [SbS₃ trigonal pyramid]", "S1": "3 In (1 at 2.56 and 2 at 2.58 Å) and 1 Sb at 3.10 Å", "S2": "3 Sb (1 at 2.53 and 2 at 3.14 Å) and 2 In at 2.72 Å", "S3": "2 Sb at 2.56 Å and 1 In at 2.63 Å"}, "shortest_distances_of_other_pairs_Å": {"In–In": 3.62, "In–Sb": 3.82, "Sb–Sb": 3.82}, "lowest_mixture_of_other_formulas": [{"formula": "In2S3", "space_group": "I4_1/amd", "share_of_atoms": 0.5, "formation_energy_eV_per_atom": -0.772, "structure_is_from": "the Materials Project"}, {"formula": "Sb2S3", "space_group": "Pnma", "share_of_atoms": 0.5, "formation_energy_eV_per_atom": -0.319, "structure_is_from": "the Materials Project"}], "energy_above_that_mixture_meV_per_atom": -11}, "structure": {"cell": {"a": 9.325, "b": 3.824, "c": 13.277}, "sites": [["In", "4c", 0.1526, 0.25, 0.0438], ["Sb", "4c", 0.0268, 0.25, 0.6505], ["S", "4c", 0.001, 0.25, 0.8833], ["S", "4c", 0.1587, 0.25, 0.484], ["S", "4c", 0.3094, 0.25, 0.2082]], "relaxed_in": "r²SCAN+rVV10", "before_relaxation": {"source": "a calculated one from the Materials Project", "space_group": "Pnma", "cell": {"a": 9.407, "b": 3.84, "c": 13.582}, "sites": [["In", "4c", 0.1481, 0.25, 0.0448], ["Sb", "4c", 0.03, 0.25, 0.6452], ["S", "4c", 0.0035, 0.25, 0.885], ["S", "4c", 0.1603, 0.25, 0.4848], ["S", "4c", 0.3096, 0.25, 0.2034]]}}, "notes_on_the_results": {"notes": ["Through its 6 S, In shares edges with 4 In and 3 Sb, and corners with 5 Sb. Through its 6 S, Sb shares edges with 3 In and 4 Sb, and corners with 5 In.", "The strongest bonds, judged by their lengths, form chains, and the shortest contact between those is Sb–S at 3.10 Å.", "Learned potentials relaxed some other structures of this formula and put them higher, and DFT didn't calculate them, so one may still be lower. The nearest is in space group P2_1/m, and is estimated to lie about 45 meV per atom higher.", "The relaxed crystal is itself among the listed phases, one from the Materials Project, and the Materials Project or the COD lists a sample in its space group.", "No moments survive from a start with parallel spins.", "The band gap is indirect, from a point near k = (0.22, 0.12, 0) to Γ. At their nearest, the two edges' k-points lie 0.25 Å⁻¹ apart. The least direct gap lies at Γ. Here k is in the reciprocal axes of the conventional cell."]}, "run_times": {"relaxation_and_ground_state": ["r²SCAN+rVV10 single point, 2 runs (20 atoms): 11 s (16 k-points) and 53 s (20 k-points, spin-polarised) on 4 vCPUs.", "r²SCAN+rVV10 relaxation, 2 runs (20 atoms): 11 s (84 k-points, 2 steps) and 15 s (20 k-points, 10 steps) on 16 vCPUs (AMD EPYC).", "r²SCAN+rVV10 single point with band energies, 2 runs (20 atoms, 20 k-points): 7 s (bands at 24 k-points) and 14 s (bands at 67 k-points) on 16 vCPUs (AMD EPYC).", "r²SCAN+rVV10+SOC single point with band energies (20 atoms, 16 k-points, bands at 14 k-points): 19 s on 16 vCPUs (AMD EPYC).", "Together these used 22 vCPU-minutes."]}}